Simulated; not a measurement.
{"formula": "CaYbHg2Sn2", "space_group": "P3m1", "property": "relaxed structure and formation energy", "method": {"name": "r²SCAN", "program": "our DFT code", "known_error": "On alloys and other crystals with few anions or none in our tests, it missed measured formation enthalpies by 0.05 eV per atom and volumes by 1.5% on average. Its competing phases and elements may have used any of our builds. Put on one zero, their energies agreed within 0.13 meV per atom in nine of ten, but about one magnetic run in fifty ended in another state."}, "notes": ["A learned potential took the relaxation's first steps, and DFT finished it. No distortion of lower symmetry was looked for, except any that an order of spins or orbitals brings, so the crystal may be unstable against one.", "The values with spin–orbit coupling rest on a further run, with no atom moved. All the others leave it out. In our tests on six compounds, our DFT code and VASP differed by 0.01 eV per atom on average in the coupling's effect on the formation energy.", "The hull is built from a list of measured and predicted phases of these elements, in the same method. Most of those were relaxed by a learned potential and then loosely by DFT, which in a few left the potential's cell as it was.", "The states at the Fermi level are averaged over about 0.1 eV.", "A label such as Hg1 counts that element's sites, in the structure's order.", "Our list of phases has no other structure of this formula, so none was compared.", "r²SCAN binds trivalent Yb too weakly, by about 0.6 eV for each Yb atom beyond its usual error, and divalent YbCl₂ by 0.4, in our tests against measurement. It also puts Yb's filled 4f levels too high, which narrows the gap of a compound of divalent Yb or closes it. r²SCAN puts grey tin, the reference for Sn, about 0.1 eV per atom too far below white tin, the metal (against the real difference in Mehl et al., arXiv:2010.07168). So a metal's formation energy can be about 0.1 eV too high for each Sn atom, as our fit to measured intermetallics also finds, with a wide scatter. That changes its energy above the hull only where elemental Sn is a competing phase."], "values": {"formation_energy_eV_per_atom": -0.588, "energy_above_hull_meV_per_atom": 2, "cohesive_energy_eV_per_atom": 2.51, "band_gap_eV": 0.0, "states_at_fermi_level_per_eV_per_atom": 0.19, "unenhanced_sommerfeld_coefficient_mJ_per_K2_per_mol_of_atoms": 0.44, "density_g_per_cm3": 9.04, "volume_Å3_per_atom": 26.06, "magnetic_order": "none", "formation_energy_with_spin_orbit_eV_per_atom": -0.62, "band_gap_with_spin_orbit_eV": 0.0, "states_at_fermi_level_with_spin_orbit_per_eV_per_atom": 0.23, "dimensions_of_bonding": 3, "is_polar": true, "nearest_neighbours_Å": {"Hg–Sn": 2.89, "Yb–Hg": 3.13, "Ca–Hg": 3.14}, "neighbours": {"Ca": "6 Hg (3 at 3.14 and 3 at 3.71 Å), 6 Sn (3 at 3.25 and 3 at 3.57 Å) and 2 Yb at 3.88 Å", "Yb": "6 Hg (3 at 3.13 and 3 at 3.70 Å), 6 Sn (3 at 3.24 and 3 at 3.55 Å) and 2 Ca at 3.88 Å", "Hg1": "4 Sn (3 at 2.89 and 1 at 3.07 Å), 3 Yb at 3.13 Å and 3 Ca at 3.71 Å", "Hg2": "4 Sn (3 at 2.90 and 1 at 3.12 Å), 3 Ca at 3.14 Å and 3 Yb at 3.70 Å", "Sn1": "4 Hg (3 at 2.90 and 1 at 3.07 Å), 3 Yb at 3.24 Å and 3 Ca at 3.57 Å", "Sn2": "4 Hg (3 at 2.89 and 1 at 3.12 Å), 3 Ca at 3.25 Å and 3 Yb at 3.55 Å"}, "lowest_mixture_of_other_formulas": [{"formula": "CaHgSn", "space_group": "P6_3mc", "share_of_atoms": 0.5, "formation_energy_eV_per_atom": -0.601, "structure_is_from": "the Materials Project"}, {"formula": "YbHgSn", "space_group": "P6_3mc", "share_of_atoms": 0.5, "formation_energy_eV_per_atom": -0.58, "structure_is_from": "the Materials Project"}], "energy_above_that_mixture_meV_per_atom": 2}, "structure": {"cell": {"a": 4.825, "c": 7.756}, "sites": [["Ca", "1a", 0, 0, 0], ["Yb", "1a", 0, 0, 0.5], ["Hg", "1b", "1/3", "2/3", 0.3166], ["Hg", "1c", "2/3", "1/3", 0.8145], ["Sn", "1b", "1/3", "2/3", 0.7127], ["Sn", "1c", "2/3", "1/3", 0.2165]], "relaxed_in": "r²SCAN", "before_relaxation": {"source": "a calculated one from the Open Quantum Materials Database", "space_group": "P3m1", "cell": {"a": 4.86, "c": 7.792}, "sites": [["Ca", "1a", 0, 0, 0], ["Yb", "1a", 0, 0, 0.4995], ["Hg", "1b", "1/3", "2/3", 0.3162], ["Hg", "1c", "2/3", "1/3", 0.8103], ["Sn", "1b", "1/3", "2/3", 0.7097], ["Sn", "1c", "2/3", "1/3", 0.2133]]}}, "notes_on_the_results": {"notes": ["The formation energy is relative to fcc Ca, fcc Yb, solid Hg and grey Sn.", "The relaxed crystal is itself among the listed phases, one from OQMD.", "No lower state came from starting with parallel spins.", "Its electrons could fill whole bands, but these overlap the next by at least 0.73 eV."]}, "run_times": {"relaxation_and_ground_state": ["The learned potential PET-MAD, first guess at the structure, which DFT may not use (6 atoms): 9 s on 4 vCPUs (AMD EPYC).", "Our DFT code, r²SCAN single point, 5 runs (6 atoms): from 8 s (75 k-points, spin-polarised) to 31 s (700 k-points) on 4 vCPUs, summing to 1.7 min.", "Our DFT code, r²SCAN relaxation (6 atoms, 288 k-points, 6 steps): 31 s on 4 vCPUs (Intel Xeon).", "Our DFT code, r²SCAN single point with band energies (6 atoms, 320 k-points, bands at 190 k-points): 71 s on 4 vCPUs (Intel Xeon).", "Our DFT code, r²SCAN single point with density of states (6 atoms, 144 k-points, 1,152-point k-mesh for the density of states): 44 s on 4 vCPUs (Intel Xeon).", "Our DFT code, r²SCAN+SOC single point with density of states (6 atoms, 144 k-points, 1,152-point k-mesh for the density of states): 21 s on 16 vCPUs (Intel Xeon).", "Together these used 23 vCPU-minutes."]}}